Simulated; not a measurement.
{"material": "amorphous Hf₀.₉Sc₀.₁O₁.₉₅ on 4H-SiC", "family": "amorphous insulators on GaN and silicon carbide", "design": {"channel": "4H-SiC", "host": "Hf", "guest": "Sc", "share": 0.1, "nitrogen": 0}, "what": "one periodic stack of amorphous Hf₀.₉Sc₀.₁O₁.₉₅ and 4H-SiC(0001), with two interfaces", "formula": "Hf32Sc4C120H24O82Si120", "method": "Quenched from the melt with the learned potential PET-MAD, and partly relaxed in r²SCAN with the channel's inner planes held. The barriers use this stack's line-up, HSE06 edges for the channel, and dielectric-dependent PBE0 edges for the vibrating glass. The channel is two mirrored halves, whose backs are capped with hydrogen and face each other across a gap.", "check_against_measurements": {"summary": "Barriers for holes were compared with 18 photoemission values from three groups, mostly of simple oxides on GaN. A change of insulator within one group's values was 0.63 eV off, against 1.03 eV for predicting no change, but among the metal oxides alone it was hardly better than predicting no change. Barriers for electrons failed the same check (1.6 eV off, no better than no change), and oxynitrides, the interface's own dipole and the other properties are unchecked.", "properties": {"barrier for holes": {"bar": "missed, with an error in a change of 0.63 eV, where 0.5 was allowed and predicting no change gives 1.03", "least_change_taken_as_resolved": "0.65 eV"}}, "failed": {"barrier for electrons": "an error in a change of 1.63 eV, against a bar of 0.50 and 1.60 for predicting no change"}}, "known_limit": "Against 12 measured cases on GaN and SiC, ten of this method's conduction edges were within about 0.8 eV, as often high as low. MgO's was about 3 eV too low, and that of an oxide of Al and Ti 1.5 eV too high. So a change in the barrier for electrons between insulators was no better than predicting none.", "caveats": ["By our own rule, a cell is partly crystallised if its cations' strongest Bragg peak is over half a perfect crystal's. Glassy ones have 0.15 to 0.4 of it, and some lie between.", "The hybrid's gaps of these glasses can miss those of real films by about 2 eV either way. Silica's is 9.9 eV against a measured 8.9 (Afanas'ev and Stesmans, 2000), and MgO's barriers on GaN are 2.3 eV for holes and 0.1 for electrons, against a measured 1.2 and 2.8 (Supardan and colleagues, 2019)."], "against_photoemission": "This very pair wasn't compared. In the check's HfO₂ on 4H-SiC, the insulator's conduction edge over the channel's valence edge is 0.23 eV above one group's measured value, and the barrier for holes is 0.57 eV above one group's measured value. This design may miss by another amount.", "quench_ps": 13.8, "partly_crystallised": false, "strongest_bragg_peak_of_the_cations": 0.238, "barriers_ev": {"electrons": 0.595, "holes": 2.328}, "r2scan_gap_at_one_k_point_ev": 2.576, "largest_force_left_ev_angstrom": 0.054, "structure_from_learned_potential": {"lattice_angstrom": [[9.228, 5.328, 0.0], [-9.228, 5.328, 0.0], [0.0, 0.0, 45.363]], "sites_fractional": [["Si", 0.9933, 0.5018, 0.6046], ["Si", 0.1643, 0.8363, 0.6049], ["Si", 0.9972, 0.0006, 0.6046], ["Si", 0.1618, 0.3331, 0.6043], ["Si", 0.3271, 0.667, 0.6049], ["Si", 0.329, 0.1694, 0.6019], ["Si", 0.4961, 0.5018, 0.6041], ["Si", 0.6611, 0.834, 0.6052], ["Si", 0.4943, 0.004, 0.6059], ["Si", 0.6617, 0.3319, 0.6044], ["Si", 0.826, 0.6682, 0.6047], ["Si", 0.8283, 0.1659, 0.6051], ["C", 0.1614, 0.6679, 0.5906], ["C", 0.3294, 0.0001, 0.5902], ["C", 0.161, 0.1671, 0.5896], ["C", 0.3289, 0.5009, 0.5907], ["C", 0.4951, 0.836, 0.5917], ["C", 0.4984, 0.3359, 0.59], ["C", 0.6629, 0.6689, 0.5901], ["C", 0.8299, 0.0002, 0.5911], ["C", 0.6621, 0.1661, 0.5906], ["C", 0.8273, 0.5012, 0.5909], ["C", 0.9962, 0.8325, 0.591], ["C", 0.9948, 0.3346, 0.5912], ["Si", 0.1657, 0.6669, 0.5489], ["Si", 0.3328, 0.9993, 0.5487], ["Si", 0.1652, 0.1666, 0.5484], ["Si", 0.3326, 0.5003, 0.5489], ["Si", 0.4992, 0.8341, 0.5494], ["Si", 0.5003, 0.3342, 0.5486], ["Si", 0.6663, 0.6673, 0.5487], ["Si", 0.8327, 0.9999, 0.5492], ["Si", 0.6657, 0.1662, 0.549], ["Si", 0.8322, 0.5003, 0.5489], ["Si", 0.9994, 0.8329, 0.549], ["Si", 0.9989, 0.3335, 0.5491], ["C", 0.1667, 0.5, 0.5349], ["C", 0.3333, 0.8333, 0.5349], ["C", 0.1667, 1.0, 0.5349], ["C", 0.3333, 0.3333, 0.5349], ["C", 0.5, 0.6667, 0.5349], ["C", 0.5, 0.1667, 0.5349], ["C", 0.6667, 0.5, 0.5349], ["C", 0.8333, 0.8333, 0.5349], ["C", 0.6667, 1.0, 0.5349], ["C", 0.8333, 0.3333, 0.5349], ["C", 0.0, 0.6667, 0.5349], ["C", 0.0, 0.1667, 0.5349], ["Si", 0.1667, 0.5, 0.4931], ["Si", 0.3333, 0.8333, 0.4931], ["Si", 0.1667, 1.0, 0.4931], ["Si", 0.3333, 0.3333, 0.4931], ["Si", 0.5, 0.6667, 0.4931], ["Si", 0.5, 0.1667, 0.4931], ["Si", 0.6667, 0.5, 0.4931], ["Si", 0.8333, 0.8333, 0.4931], ["Si", 0.6667, 1.0, 0.4931], ["Si", 0.8333, 0.3333, 0.4931], ["Si", 0.0, 0.6667, 0.4931], ["Si", 0.0, 0.1667, 0.4931], ["C", 0.1667, 0.6667, 0.4792], ["C", 0.3333, 0.0, 0.4792], ["C", 0.1667, 0.1667, 0.4792], ["C", 0.3333, 0.5, 0.4792], ["C", 0.5, 0.8333, 0.4792], ["C", 0.5, 0.3333, 0.4792], ["C", 0.6667, 0.6667, 0.4792], ["C", 0.8333, 0.0, 0.4792], ["C", 0.6667, 0.1667, 0.4792], ["C", 0.8333, 0.5, 0.4792], ["C", 0.0, 0.8333, 0.4792], ["C", 0.0, 0.3333, 0.4792], ["Si", 0.1667, 0.6667, 0.4376], ["Si", 0.3333, 0.0, 0.4376], ["Si", 0.1667, 0.1667, 0.4376], ["Si", 0.3333, 0.5, 0.4376], ["Si", 0.5, 0.8333, 0.4376], ["Si", 0.5, 0.3333, 0.4376], ["Si", 0.6667, 0.6667, 0.4376], ["Si", 0.8333, 0.0, 0.4376], ["Si", 0.6667, 0.1667, 0.4376], ["Si", 0.8333, 0.5, 0.4376], ["Si", 0.0, 0.8333, 0.4376], ["Si", 0.0, 0.3333, 0.4376], ["C", 1.0, 0.5, 0.4238], ["C", 0.1667, 0.8333, 0.4238], ["C", 0.0, 0.0, 0.4238], ["C", 0.1667, 0.3333, 0.4238], ["C", 0.3333, 0.6667, 0.4238], ["C", 0.3333, 0.1667, 0.4238], ["C", 0.5, 0.5, 0.4238], ["C", 0.6667, 0.8333, 0.4238], ["C", 0.5, 1.0, 0.4238], ["C", 0.6667, 0.3333, 0.4238], ["C", 0.8333, 0.6667, 0.4238], ["C", 0.8333, 0.1667, 0.4238], ["Si", 1.0, 0.5, 0.3821], ["Si", 0.1667, 0.8333, 0.3821], ["Si", 0.0, 0.0, 0.3821], ["Si", 0.1667, 0.3333, 0.3821], ["Si", 0.3333, 0.6667, 0.3821], ["Si", 0.3333, 0.1667, 0.3821], ["Si", 0.5, 0.5, 0.3821], ["Si", 0.6667, 0.8333, 0.3821], ["Si", 0.5, 1.0, 0.3821], ["Si", 0.6667, 0.3333, 0.3821], ["Si", 0.8333, 0.6667, 0.3821], ["Si", 0.8333, 0.1667, 0.3821], ["C", 0.1667, 0.6667, 0.3682], ["C", 0.3333, 0.0, 0.3682], ["C", 0.1667, 0.1667, 0.3682], ["C", 0.3333, 0.5, 0.3682], ["C", 0.5, 0.8333, 0.3682], ["C", 0.5, 0.3333, 0.3682], ["C", 0.6667, 0.6667, 0.3682], ["C", 0.8333, 0.0, 0.3682], ["C", 0.6667, 0.1667, 0.3682], ["C", 0.8333, 0.5, 0.3682], ["C", 0.0, 0.8333, 0.3682], ["C", 0.0, 0.3333, 0.3682], ["H", 0.1667, 0.6667, 0.3446], ["H", 0.3333, 0.0, 0.3446], ["H", 0.1667, 0.1667, 0.3446], ["H", 0.3333, 0.5, 0.3446], ["H", 0.5, 0.8333, 0.3446], ["H", 0.5, 0.3333, 0.3446], ["H", 0.6667, 0.6667, 0.3446], ["H", 0.8333, 0.0, 0.3446], ["H", 0.6667, 0.1667, 0.3446], ["H", 0.8333, 0.5, 0.3446], ["H", 0.0, 0.8333, 0.3446], ["H", 0.0, 0.3333, 0.3446], ["Si", 0.9983, 0.5001, 0.0006], ["Si", 0.1599, 0.8275, 0.9977], ["Si", 0.0039, 0.0004, 0.0009], ["Si", 0.1701, 0.3377, 0.0009], ["Si", 0.3393, 0.6707, 0.0007], ["Si", 0.3392, 0.1698, 0.9978], ["Si", 0.5011, 0.4972, 0.0008], ["Si", 0.6716, 0.8386, 0.0001], ["Si", 0.5001, 0.0012, 0.9995], ["Si", 0.6686, 0.3341, 0.0], ["Si", 0.8324, 0.6705, 0.0016], ["Si", 0.8369, 0.1644, 0.9998], ["C", 0.1682, 0.6661, 0.0128], ["C", 0.33, 0.9976, 0.0117], ["C", 0.1713, 0.1698, 0.0128], ["C", 0.3366, 0.5026, 0.0143], ["C", 0.5037, 0.8367, 0.014], ["C", 0.5023, 0.3327, 0.0145], ["C", 0.6649, 0.6682, 0.0138], ["C", 0.837, 0.001, 0.0146], ["C", 0.6695, 0.1668, 0.0129], ["C", 0.834, 0.502, 0.0141], ["C", 0.0015, 0.8339, 0.0146], ["C", 0.0003, 0.3341, 0.0136], ["Si", 0.1669, 0.6669, 0.0551], ["Si", 0.3321, 0.9995, 0.0544], ["Si", 0.168, 0.1673, 0.055], ["Si", 0.334, 0.5005, 0.0558], ["Si", 0.5008, 0.8341, 0.0556], ["Si", 0.5002, 0.3329, 0.0556], ["Si", 0.6661, 0.667, 0.0556], ["Si", 0.8337, 0.0001, 0.0558], ["Si", 0.667, 0.1665, 0.0551], ["Si", 0.8333, 0.5002, 0.0557], ["Si", 0.0008, 0.8337, 0.0557], ["Si", 0.9998, 0.3334, 0.0555], ["C", 0.1667, 0.5, 0.0693], ["C", 0.3333, 0.8333, 0.0693], ["C", 0.1667, 1.0, 0.0693], ["C", 0.3333, 0.3333, 0.0693], ["C", 0.5, 0.6667, 0.0693], ["C", 0.5, 0.1667, 0.0693], ["C", 0.6667, 0.5, 0.0693], ["C", 0.8333, 0.8333, 0.0693], ["C", 0.6667, 1.0, 0.0693], ["C", 0.8333, 0.3333, 0.0693], ["C", 0.0, 0.6667, 0.0693], ["C", 0.0, 0.1667, 0.0693], ["Si", 0.1667, 0.5, 0.111], ["Si", 0.3333, 0.8333, 0.111], ["Si", 0.1667, 1.0, 0.111], ["Si", 0.3333, 0.3333, 0.111], ["Si", 0.5, 0.6667, 0.111], ["Si", 0.5, 0.1667, 0.111], ["Si", 0.6667, 0.5, 0.111], ["Si", 0.8333, 0.8333, 0.111], ["Si", 0.6667, 1.0, 0.111], ["Si", 0.8333, 0.3333, 0.111], ["Si", 0.0, 0.6667, 0.111], ["Si", 0.0, 0.1667, 0.111], ["C", 0.1667, 0.6667, 0.1249], ["C", 0.3333, 0.0, 0.1249], ["C", 0.1667, 0.1667, 0.1249], ["C", 0.3333, 0.5, 0.1249], ["C", 0.5, 0.8333, 0.1249], ["C", 0.5, 0.3333, 0.1249], ["C", 0.6667, 0.6667, 0.1249], ["C", 0.8333, 0.0, 0.1249], ["C", 0.6667, 0.1667, 0.1249], ["C", 0.8333, 0.5, 0.1249], ["C", 0.0, 0.8333, 0.1249], ["C", 0.0, 0.3333, 0.1249], ["Si", 0.1667, 0.6667, 0.1665], ["Si", 0.3333, 0.0, 0.1665], ["Si", 0.1667, 0.1667, 0.1665], ["Si", 0.3333, 0.5, 0.1665], ["Si", 0.5, 0.8333, 0.1665], ["Si", 0.5, 0.3333, 0.1665], ["Si", 0.6667, 0.6667, 0.1665], ["Si", 0.8333, 0.0, 0.1665], ["Si", 0.6667, 0.1667, 0.1665], ["Si", 0.8333, 0.5, 0.1665], ["Si", 0.0, 0.8333, 0.1665], ["Si", 0.0, 0.3333, 0.1665], ["C", 1.0, 0.5, 0.1803], ["C", 0.1667, 0.8333, 0.1803], ["C", 0.0, 0.0, 0.1803], ["C", 0.1667, 0.3333, 0.1803], ["C", 0.3333, 0.6667, 0.1803], ["C", 0.3333, 0.1667, 0.1803], ["C", 0.5, 0.5, 0.1803], ["C", 0.6667, 0.8333, 0.1803], ["C", 0.5, 1.0, 0.1803], ["C", 0.6667, 0.3333, 0.1803], ["C", 0.8333, 0.6667, 0.1803], ["C", 0.8333, 0.1667, 0.1803], ["Si", 1.0, 0.5, 0.222], ["Si", 0.1667, 0.8333, 0.222], ["Si", 0.0, 0.0, 0.222], ["Si", 0.1667, 0.3333, 0.222], ["Si", 0.3333, 0.6667, 0.222], ["Si", 0.3333, 0.1667, 0.222], ["Si", 0.5, 0.5, 0.222], ["Si", 0.6667, 0.8333, 0.222], ["Si", 0.5, 1.0, 0.222], ["Si", 0.6667, 0.3333, 0.222], ["Si", 0.8333, 0.6667, 0.222], ["Si", 0.8333, 0.1667, 0.222], ["C", 0.1667, 0.6667, 0.2359], ["C", 0.3333, 0.0, 0.2359], ["C", 0.1667, 0.1667, 0.2359], ["C", 0.3333, 0.5, 0.2359], ["C", 0.5, 0.8333, 0.2359], ["C", 0.5, 0.3333, 0.2359], ["C", 0.6667, 0.6667, 0.2359], ["C", 0.8333, 0.0, 0.2359], ["C", 0.6667, 0.1667, 0.2359], ["C", 0.8333, 0.5, 0.2359], ["C", 0.0, 0.8333, 0.2359], ["C", 0.0, 0.3333, 0.2359], ["H", 0.1667, 0.6667, 0.2595], ["H", 0.3333, 0.0, 0.2595], ["H", 0.1667, 0.1667, 0.2595], ["H", 0.3333, 0.5, 0.2595], ["H", 0.5, 0.8333, 0.2595], ["H", 0.5, 0.3333, 0.2595], ["H", 0.6667, 0.6667, 0.2595], ["H", 0.8333, 0.0, 0.2595], ["H", 0.6667, 0.1667, 0.2595], ["H", 0.8333, 0.5, 0.2595], ["H", 0.0, 0.8333, 0.2595], ["H", 0.0, 0.3333, 0.2595], ["O", 0.326, 0.2479, 0.7564], ["O", 0.818, 0.0082, 0.8099], ["Hf", 0.4823, 0.2222, 0.7756], ["O", 0.8665, 0.844, 0.9029], ["Hf", 0.346, 0.5094, 0.9373], ["O", 0.4834, 0.0912, 0.6998], ["O", 0.5318, 0.6775, 0.9199], ["Hf", 0.9011, 0.8884, 0.7942], ["O", 0.669, 0.3283, 0.6408], ["O", 0.5354, 0.0345, 0.8594], ["Sc", 0.8225, 0.5701, 0.827], ["O", 0.3216, 0.2521, 0.6889], ["O", 0.5446, 0.2207, 0.8978], ["O", 0.6758, 0.2131, 0.7819], ["Hf", 0.4312, 0.7964, 0.8588], ["O", 0.3785, 0.5738, 0.8084], ["O", 0.1098, 0.3596, 0.8599], ["O", 0.6036, 0.3795, 0.7437], ["O", 0.6658, 0.5353, 0.8576], ["Hf", 0.2732, 0.5792, 0.7257], ["Hf", 0.4473, 0.401, 0.7194], ["O", 0.569, 0.4153, 0.8014], ["O", 0.4961, 0.8674, 0.8139], ["O", 0.2348, 0.6374, 0.8518], ["Hf", 0.6886, 0.5704, 0.7664], ["O", 0.175, 0.4927, 0.9146], ["Hf", 0.1845, 0.2421, 0.8837], ["O", 0.6848, 0.8618, 0.9635], ["O", 0.4417, 0.5895, 0.6994], ["Hf", 0.7967, 0.4829, 0.6712], ["O", 0.0184, 0.1752, 0.9146], ["O", 0.1209, 0.7908, 0.9622], ["O", 0.6405, 0.9304, 0.7555], ["O", 0.8833, 0.3615, 0.9048], ["Hf", 0.5345, 0.7476, 0.7807], ["O", 0.7843, 0.3209, 0.6935], ["O", 0.361, 0.6808, 0.964], ["Hf", 0.0534, 0.8865, 0.8708], ["O", 0.1528, 0.2932, 0.8028], ["O", 0.7943, 0.7855, 0.7558], ["Hf", 0.6043, 0.6638, 0.6701], ["O", 0.8508, 0.5402, 0.7813], ["O", 0.3079, 0.7704, 0.7029], ["O", 0.9847, 0.1136, 0.6981], ["Hf", 0.9493, 0.6408, 0.9393], ["O", 0.8003, 0.1774, 0.8515], ["Hf", 0.8693, 0.9924, 0.935], ["O", 0.2355, 0.9115, 0.8484], ["O", 0.3087, 0.6667, 0.6406], ["Hf", 0.1444, 0.288, 0.682], ["O", 0.8157, 0.1582, 0.641], ["Sc", 0.9784, 0.1889, 0.8314], ["O", 0.5304, 0.6776, 0.8617], ["Hf", 0.2631, 0.9008, 0.8007], ["O", 0.9993, 0.994, 0.965], ["O", 0.8298, 0.6789, 0.9659], ["O", 0.1765, 0.3626, 0.9648], ["Hf", 0.511, 0.8567, 0.9359], ["O", 0.4271, 0.1187, 0.816], ["O", 0.4993, 0.9927, 0.9636], ["Hf", 0.0621, 0.5223, 0.8788], ["O", 0.2289, 0.0706, 0.8906], ["O", 0.3974, 0.8286, 0.9004], ["O", 0.9445, 0.3418, 0.8051], ["Hf", 0.6751, 0.6592, 0.8931], ["O", 0.3936, 0.0051, 0.7623], ["O", 0.5019, 0.5136, 0.6397], ["O", 0.2341, 0.3704, 0.7241], ["O", 0.9997, 0.9896, 0.6404], ["Hf", 0.8767, 0.3556, 0.7667], ["O", 0.8164, 0.6694, 0.6422], ["Hf", 0.1251, 0.2496, 0.7606], ["O", 0.638, 0.5062, 0.6915], ["O", 0.1701, 0.8432, 0.6423], ["O", 0.9072, 0.21, 0.746], ["O", 0.0305, 0.6971, 0.8971], ["O", 0.3282, 0.1715, 0.637], ["O", 0.6982, 0.012, 0.9134], ["O", 0.3757, 0.7412, 0.7552], ["Hf", 0.4909, 0.4975, 0.8324], ["O", 0.1496, 0.9561, 0.6941], ["Hf", 0.4743, 0.933, 0.7289], ["O", 0.5, 0.5683, 0.7536], ["Hf", 0.1613, 0.5102, 0.8097], ["O", 0.1254, 0.4704, 0.7619], ["O", 0.1546, 0.3245, 0.6399], ["Hf", 0.3266, 0.0671, 0.6719], ["O", 0.3643, 0.3644, 0.912], ["Sc", 0.6605, 0.078, 0.8163], ["O", 0.7041, 0.5264, 0.9186], ["O", 0.1308, 0.4837, 0.6909], ["Hf", 0.6729, 0.1357, 0.6715], ["Hf", 0.969, 0.8501, 0.6724], ["O", 0.3655, 0.3026, 0.8534], ["O", 0.65, 0.8226, 0.6411], ["Hf", 0.7086, 0.1737, 0.8889], ["Hf", 0.1605, 0.6625, 0.668], ["O", 0.0425, 0.0703, 0.8569], ["O", 0.1072, 0.9346, 0.7943], ["O", 0.9366, 0.5053, 0.8465], ["O", 0.9769, 0.6626, 0.6866], ["O", 0.8576, 0.1612, 0.9634], ["O", 0.9219, 0.7847, 0.8366], ["O", 0.7938, 0.8192, 0.6951], ["O", 0.6761, 0.686, 0.8042], ["O", 0.3637, 0.1875, 0.9623], ["O", 0.9831, 0.4954, 0.9632], ["Hf", 0.3949, 0.1209, 0.8613], ["Hf", 0.8272, 0.9846, 0.7276], ["O", 0.6671, 0.3369, 0.9641], ["O", 0.168, 0.6911, 0.7989], ["O", 0.49, 0.4817, 0.9645], ["O", 0.4906, 0.0232, 0.6428], ["Sc", 0.0004, 0.3355, 0.9384], ["Hf", 0.5238, 0.3296, 0.9349], ["O", 0.6614, 0.9933, 0.7021], ["O", 0.9893, 0.0375, 0.7599], ["O", 0.9856, 0.5156, 0.641]]}, "structure_after_r2scan": {"lattice_angstrom": [[9.228, 5.328, 0.0], [-9.228, 5.328, 0.0], [0.0, 0.0, 45.363]], "sites_fractional": [["Si", 0.995, 0.5001, 0.6042], ["Si", 0.1656, 0.8347, 0.6045], ["Si", 0.9983, 0.999, 0.6045], ["Si", 0.1632, 0.3316, 0.6039], ["Si", 0.329, 0.6658, 0.6044], ["Si", 0.3293, 0.1673, 0.6018], ["Si", 0.4974, 0.5002, 0.604], ["Si", 0.6623, 0.8325, 0.6049], ["Si", 0.496, 0.0029, 0.6053], ["Si", 0.6631, 0.3304, 0.6041], ["Si", 0.8272, 0.6666, 0.6044], ["Si", 0.8298, 0.1643, 0.6046], ["C", 0.1629, 0.6666, 0.5906], ["C", 0.3305, 0.9991, 0.59], ["C", 0.162, 0.1658, 0.5895], ["C", 0.3304, 0.4997, 0.5906], ["C", 0.4965, 0.835, 0.5916], ["C", 0.4989, 0.334, 0.5902], ["C", 0.6639, 0.6675, 0.5901], ["C", 0.831, 0.9987, 0.5911], ["C", 0.6637, 0.1652, 0.5904], ["C", 0.8287, 0.4999, 0.5908], ["C", 0.9973, 0.8312, 0.591], ["C", 0.9962, 0.3333, 0.5911], ["Si", 0.1659, 0.6667, 0.5488], ["Si", 0.3329, 0.9991, 0.5486], ["Si", 0.1653, 0.1663, 0.5484], ["Si", 0.3328, 0.4999, 0.5489], ["Si", 0.4995, 0.834, 0.5493], ["Si", 0.5003, 0.3338, 0.5486], ["Si", 0.6664, 0.667, 0.5487], ["Si", 0.8329, 0.9996, 0.5491], ["Si", 0.6658, 0.166, 0.5489], ["Si", 0.8324, 0.5, 0.5489], ["Si", 0.9995, 0.8326, 0.549], ["Si", 0.9992, 0.3332, 0.549], ["C", 0.1667, 0.5, 0.5349], ["C", 0.3333, 0.8333, 0.5349], ["C", 0.1667, 1.0, 0.5349], ["C", 0.3333, 0.3333, 0.5349], ["C", 0.5, 0.6667, 0.5349], ["C", 0.5, 0.1667, 0.5349], ["C", 0.6667, 0.5, 0.5349], ["C", 0.8333, 0.8333, 0.5349], ["C", 0.6667, 1.0, 0.5349], ["C", 0.8333, 0.3333, 0.5349], ["C", 0.0, 0.6667, 0.5349], ["C", 0.0, 0.1667, 0.5349], ["Si", 0.1667, 0.5, 0.4931], ["Si", 0.3333, 0.8333, 0.4931], ["Si", 0.1667, 1.0, 0.4931], ["Si", 0.3333, 0.3333, 0.4931], ["Si", 0.5, 0.6667, 0.4931], ["Si", 0.5, 0.1667, 0.4931], ["Si", 0.6667, 0.5, 0.4931], ["Si", 0.8333, 0.8333, 0.4931], ["Si", 0.6667, 1.0, 0.4931], ["Si", 0.8333, 0.3333, 0.4931], ["Si", 0.0, 0.6667, 0.4931], ["Si", 0.0, 0.1667, 0.4931], ["C", 0.1667, 0.6667, 0.4792], ["C", 0.3333, 0.0, 0.4792], ["C", 0.1667, 0.1667, 0.4792], ["C", 0.3333, 0.5, 0.4792], ["C", 0.5, 0.8333, 0.4792], ["C", 0.5, 0.3333, 0.4792], ["C", 0.6667, 0.6667, 0.4792], ["C", 0.8333, 0.0, 0.4792], ["C", 0.6667, 0.1667, 0.4792], ["C", 0.8333, 0.5, 0.4792], ["C", 0.0, 0.8333, 0.4792], ["C", 0.0, 0.3333, 0.4792], ["Si", 0.1667, 0.6667, 0.4376], ["Si", 0.3333, 0.0, 0.4376], ["Si", 0.1667, 0.1667, 0.4376], ["Si", 0.3333, 0.5, 0.4376], ["Si", 0.5, 0.8333, 0.4376], ["Si", 0.5, 0.3333, 0.4376], ["Si", 0.6667, 0.6667, 0.4376], ["Si", 0.8333, 0.0, 0.4376], ["Si", 0.6667, 0.1667, 0.4376], ["Si", 0.8333, 0.5, 0.4376], ["Si", 0.0, 0.8333, 0.4376], ["Si", 0.0, 0.3333, 0.4376], ["C", 1.0, 0.5, 0.4238], ["C", 0.1667, 0.8333, 0.4238], ["C", 0.0, 0.0, 0.4238], ["C", 0.1667, 0.3333, 0.4238], ["C", 0.3333, 0.6667, 0.4238], ["C", 0.3333, 0.1667, 0.4238], ["C", 0.5, 0.5, 0.4238], ["C", 0.6667, 0.8333, 0.4238], ["C", 0.5, 1.0, 0.4238], ["C", 0.6667, 0.3333, 0.4238], ["C", 0.8333, 0.6667, 0.4238], ["C", 0.8333, 0.1667, 0.4238], ["Si", 1.0, 0.5, 0.3821], ["Si", 0.1667, 0.8333, 0.3821], ["Si", 0.0, 0.0, 0.3821], ["Si", 0.1667, 0.3333, 0.3821], ["Si", 0.3333, 0.6667, 0.3821], ["Si", 0.3333, 0.1667, 0.3821], ["Si", 0.5, 0.5, 0.3821], ["Si", 0.6667, 0.8333, 0.3821], ["Si", 0.5, 1.0, 0.3821], ["Si", 0.6667, 0.3333, 0.3821], ["Si", 0.8333, 0.6667, 0.3821], ["Si", 0.8333, 0.1667, 0.3821], ["C", 0.1667, 0.6667, 0.3682], ["C", 0.3333, 0.0, 0.3682], ["C", 0.1667, 0.1667, 0.3682], ["C", 0.3333, 0.5, 0.3682], ["C", 0.5, 0.8333, 0.3682], ["C", 0.5, 0.3333, 0.3682], ["C", 0.6667, 0.6667, 0.3682], ["C", 0.8333, 0.0, 0.3682], ["C", 0.6667, 0.1667, 0.3682], ["C", 0.8333, 0.5, 0.3682], ["C", 0.0, 0.8333, 0.3682], ["C", 0.0, 0.3333, 0.3682], ["H", 0.1667, 0.6667, 0.3446], ["H", 0.3333, 0.0, 0.3446], ["H", 0.1667, 0.1667, 0.3446], ["H", 0.3333, 0.5, 0.3446], ["H", 0.5, 0.8333, 0.3446], ["H", 0.5, 0.3333, 0.3446], ["H", 0.6667, 0.6667, 0.3446], ["H", 0.8333, 0.0, 0.3446], ["H", 0.6667, 0.1667, 0.3446], ["H", 0.8333, 0.5, 0.3446], ["H", 0.0, 0.8333, 0.3446], ["H", 0.0, 0.3333, 0.3446], ["Si", 0.0006, 0.4997, 0.0008], ["Si", 0.1664, 0.8311, 0.9993], ["Si", 0.004, 0.9989, 0.0007], ["Si", 0.1709, 0.3363, 0.0008], ["Si", 0.3404, 0.6694, 0.0005], ["Si", 0.3392, 0.1685, 0.9981], ["Si", 0.5018, 0.4955, 0.0005], ["Si", 0.672, 0.8373, 0.9997], ["Si", 0.5013, 0.0, 0.9992], ["Si", 0.6689, 0.3324, 0.9996], ["Si", 0.835, 0.6682, 0.0006], ["Si", 0.8375, 0.1632, 0.9996], ["C", 0.1702, 0.666, 0.0131], ["C", 0.3335, 0.9988, 0.0125], ["C", 0.171, 0.1683, 0.0127], ["C", 0.3375, 0.5016, 0.0142], ["C", 0.5045, 0.8356, 0.0138], ["C", 0.5034, 0.332, 0.0143], ["C", 0.6674, 0.6672, 0.0129], ["C", 0.8374, 0.9996, 0.0144], ["C", 0.6703, 0.1657, 0.0127], ["C", 0.835, 0.5005, 0.0138], ["C", 0.0028, 0.8328, 0.0143], ["C", 0.0013, 0.3332, 0.0135], ["Si", 0.1673, 0.6666, 0.0553], ["Si", 0.333, 0.9998, 0.0548], ["Si", 0.1678, 0.1669, 0.055], ["Si", 0.3342, 0.5003, 0.0557], ["Si", 0.501, 0.8338, 0.0554], ["Si", 0.5004, 0.3328, 0.0555], ["Si", 0.6666, 0.6668, 0.0552], ["Si", 0.8336, 0.9998, 0.0556], ["Si", 0.6672, 0.1662, 0.0549], ["Si", 0.8332, 0.4999, 0.0555], ["Si", 0.0006, 0.8333, 0.0556], ["Si", 0.9998, 0.3331, 0.0555], ["C", 0.1667, 0.5, 0.0693], ["C", 0.3333, 0.8333, 0.0693], ["C", 0.1667, 1.0, 0.0693], ["C", 0.3333, 0.3333, 0.0693], ["C", 0.5, 0.6667, 0.0693], ["C", 0.5, 0.1667, 0.0693], ["C", 0.6667, 0.5, 0.0693], ["C", 0.8333, 0.8333, 0.0693], ["C", 0.6667, 1.0, 0.0693], ["C", 0.8333, 0.3333, 0.0693], ["C", 0.0, 0.6667, 0.0693], ["C", 0.0, 0.1667, 0.0693], ["Si", 0.1667, 0.5, 0.111], ["Si", 0.3333, 0.8333, 0.111], ["Si", 0.1667, 1.0, 0.111], ["Si", 0.3333, 0.3333, 0.111], ["Si", 0.5, 0.6667, 0.111], ["Si", 0.5, 0.1667, 0.111], ["Si", 0.6667, 0.5, 0.111], ["Si", 0.8333, 0.8333, 0.111], ["Si", 0.6667, 1.0, 0.111], ["Si", 0.8333, 0.3333, 0.111], ["Si", 0.0, 0.6667, 0.111], ["Si", 0.0, 0.1667, 0.111], ["C", 0.1667, 0.6667, 0.1249], ["C", 0.3333, 0.0, 0.1249], ["C", 0.1667, 0.1667, 0.1249], ["C", 0.3333, 0.5, 0.1249], ["C", 0.5, 0.8333, 0.1249], ["C", 0.5, 0.3333, 0.1249], ["C", 0.6667, 0.6667, 0.1249], ["C", 0.8333, 0.0, 0.1249], ["C", 0.6667, 0.1667, 0.1249], ["C", 0.8333, 0.5, 0.1249], ["C", 0.0, 0.8333, 0.1249], ["C", 0.0, 0.3333, 0.1249], ["Si", 0.1667, 0.6667, 0.1665], ["Si", 0.3333, 0.0, 0.1665], ["Si", 0.1667, 0.1667, 0.1665], ["Si", 0.3333, 0.5, 0.1665], ["Si", 0.5, 0.8333, 0.1665], ["Si", 0.5, 0.3333, 0.1665], ["Si", 0.6667, 0.6667, 0.1665], ["Si", 0.8333, 0.0, 0.1665], ["Si", 0.6667, 0.1667, 0.1665], ["Si", 0.8333, 0.5, 0.1665], ["Si", 0.0, 0.8333, 0.1665], ["Si", 0.0, 0.3333, 0.1665], ["C", 1.0, 0.5, 0.1803], ["C", 0.1667, 0.8333, 0.1803], ["C", 0.0, 0.0, 0.1803], ["C", 0.1667, 0.3333, 0.1803], ["C", 0.3333, 0.6667, 0.1803], ["C", 0.3333, 0.1667, 0.1803], ["C", 0.5, 0.5, 0.1803], ["C", 0.6667, 0.8333, 0.1803], ["C", 0.5, 1.0, 0.1803], ["C", 0.6667, 0.3333, 0.1803], ["C", 0.8333, 0.6667, 0.1803], ["C", 0.8333, 0.1667, 0.1803], ["Si", 1.0, 0.5, 0.222], ["Si", 0.1667, 0.8333, 0.222], ["Si", 0.0, 0.0, 0.222], ["Si", 0.1667, 0.3333, 0.222], ["Si", 0.3333, 0.6667, 0.222], ["Si", 0.3333, 0.1667, 0.222], ["Si", 0.5, 0.5, 0.222], ["Si", 0.6667, 0.8333, 0.222], ["Si", 0.5, 1.0, 0.222], ["Si", 0.6667, 0.3333, 0.222], ["Si", 0.8333, 0.6667, 0.222], ["Si", 0.8333, 0.1667, 0.222], ["C", 0.1667, 0.6667, 0.2359], ["C", 0.3333, 0.0, 0.2359], ["C", 0.1667, 0.1667, 0.2359], ["C", 0.3333, 0.5, 0.2359], ["C", 0.5, 0.8333, 0.2359], ["C", 0.5, 0.3333, 0.2359], ["C", 0.6667, 0.6667, 0.2359], ["C", 0.8333, 0.0, 0.2359], ["C", 0.6667, 0.1667, 0.2359], ["C", 0.8333, 0.5, 0.2359], ["C", 0.0, 0.8333, 0.2359], ["C", 0.0, 0.3333, 0.2359], ["H", 0.1667, 0.6667, 0.2595], ["H", 0.3333, 0.0, 0.2595], ["H", 0.1667, 0.1667, 0.2595], ["H", 0.3333, 0.5, 0.2595], ["H", 0.5, 0.8333, 0.2595], ["H", 0.5, 0.3333, 0.2595], ["H", 0.6667, 0.6667, 0.2595], ["H", 0.8333, 0.0, 0.2595], ["H", 0.6667, 0.1667, 0.2595], ["H", 0.8333, 0.5, 0.2595], ["H", 0.0, 0.8333, 0.2595], ["H", 0.0, 0.3333, 0.2595], ["O", 0.3342, 0.2411, 0.7562], ["O", 0.8246, 0.004, 0.8091], ["Hf", 0.4908, 0.2162, 0.7753], ["O", 0.868, 0.837, 0.9027], ["Hf", 0.3474, 0.5046, 0.9372], ["O", 0.4879, 0.0855, 0.6997], ["O", 0.5289, 0.6751, 0.9192], ["Hf", 0.9075, 0.8832, 0.7939], ["O", 0.6718, 0.3263, 0.6407], ["O", 0.5389, 0.0255, 0.8583], ["Sc", 0.8237, 0.5617, 0.8266], ["O", 0.3313, 0.2488, 0.6885], ["O", 0.5462, 0.21, 0.8973], ["O", 0.6861, 0.2093, 0.7825], ["Hf", 0.4281, 0.7874, 0.8579], ["O", 0.389, 0.566, 0.8066], ["O", 0.1128, 0.3486, 0.8611], ["O", 0.6116, 0.3725, 0.7434], ["O", 0.6702, 0.535, 0.8571], ["Hf", 0.282, 0.574, 0.7246], ["Hf", 0.4571, 0.3964, 0.7187], ["O", 0.5781, 0.4105, 0.8013], ["O", 0.499, 0.8577, 0.813], ["O", 0.2327, 0.6246, 0.85], ["Hf", 0.6961, 0.5638, 0.7661], ["O", 0.1753, 0.4926, 0.9151], ["Hf", 0.1846, 0.2293, 0.884], ["O", 0.6836, 0.8585, 0.963], ["O", 0.4493, 0.5844, 0.6988], ["Hf", 0.8031, 0.4788, 0.6708], ["O", 0.02, 0.1676, 0.9147], ["O", 0.1443, 0.8055, 0.963], ["O", 0.6479, 0.9297, 0.7549], ["O", 0.8862, 0.3486, 0.9043], ["Hf", 0.5482, 0.7444, 0.7794], ["O", 0.7891, 0.3167, 0.6931], ["O", 0.3614, 0.6771, 0.9638], ["Hf", 0.0566, 0.8769, 0.87], ["O", 0.1571, 0.2838, 0.8018], ["O", 0.7907, 0.7809, 0.7561], ["Hf", 0.613, 0.662, 0.6693], ["O", 0.8599, 0.5364, 0.7807], ["O", 0.3133, 0.7653, 0.7023], ["O", 0.9909, 0.115, 0.6982], ["Hf", 0.9842, 0.6587, 0.9406], ["O", 0.8038, 0.1711, 0.8505], ["Hf", 0.8682, 0.9853, 0.9346], ["O", 0.2404, 0.9026, 0.8473], ["O", 0.3125, 0.6647, 0.6402], ["Hf", 0.1533, 0.284, 0.6813], ["O", 0.8173, 0.1562, 0.6406], ["Sc", 0.9852, 0.1863, 0.8311], ["O", 0.5264, 0.6687, 0.8609], ["Hf", 0.2693, 0.8963, 0.7999], ["O", 0.9974, 0.9883, 0.9648], ["O", 0.8415, 0.6726, 0.9644], ["O", 0.1771, 0.3592, 0.9647], ["Hf", 0.5085, 0.853, 0.9355], ["O", 0.4316, 0.1145, 0.8156], ["O", 0.4979, 0.9892, 0.9632], ["Hf", 0.0632, 0.5109, 0.8783], ["O", 0.2309, 0.059, 0.8899], ["O", 0.3956, 0.8222, 0.8994], ["O", 0.9593, 0.3478, 0.8057], ["Hf", 0.673, 0.6543, 0.8929], ["O", 0.4028, 0.0006, 0.762], ["O", 0.5057, 0.5109, 0.6397], ["O", 0.243, 0.3653, 0.7235], ["O", 0.0014, 0.9871, 0.6403], ["Hf", 0.886, 0.3522, 0.7672], ["O", 0.8183, 0.6666, 0.642], ["Hf", 0.1332, 0.2405, 0.7596], ["O", 0.647, 0.5048, 0.6917], ["O", 0.1709, 0.8391, 0.6422], ["O", 0.9159, 0.206, 0.7468], ["O", 0.0405, 0.695, 0.8968], ["O", 0.324, 0.1647, 0.637], ["O", 0.6978, 0.0052, 0.9127], ["O", 0.3881, 0.7352, 0.7539], ["Hf", 0.4952, 0.4895, 0.8322], ["O", 0.1553, 0.9554, 0.6937], ["Hf", 0.4806, 0.9277, 0.728], ["O", 0.5088, 0.5607, 0.753], ["Hf", 0.1763, 0.5096, 0.8069], ["O", 0.1354, 0.4653, 0.7609], ["O", 0.1576, 0.3228, 0.6396], ["Hf", 0.3315, 0.0619, 0.6711], ["O", 0.3575, 0.3533, 0.9124], ["Sc", 0.6642, 0.0675, 0.8159], ["O", 0.678, 0.5109, 0.9173], ["O", 0.1383, 0.4783, 0.6902], ["Hf", 0.6762, 0.1321, 0.671], ["Hf", 0.9767, 0.8463, 0.6717], ["O", 0.3696, 0.2945, 0.8532], ["O", 0.6528, 0.8204, 0.6409], ["Hf", 0.7115, 0.167, 0.888], ["Hf", 0.1651, 0.657, 0.6676], ["O", 0.045, 0.0609, 0.8561], ["O", 0.1133, 0.9278, 0.7929], ["O", 0.9225, 0.4904, 0.8492], ["O", 0.9831, 0.6588, 0.6863], ["O", 0.8577, 0.1584, 0.9633], ["O", 0.9312, 0.7781, 0.8353], ["O", 0.8029, 0.8183, 0.6949], ["O", 0.6847, 0.6799, 0.8039], ["O", 0.3594, 0.1806, 0.9625], ["O", 0.993, 0.4992, 0.9634], ["Hf", 0.3979, 0.1121, 0.8609], ["Hf", 0.8324, 0.9802, 0.7268], ["O", 0.6657, 0.3317, 0.9637], ["O", 0.1763, 0.6874, 0.7969], ["O", 0.4883, 0.4765, 0.9644], ["O", 0.4928, 0.022, 0.6423], ["Sc", 0.0022, 0.3304, 0.9386], ["Hf", 0.5201, 0.3184, 0.9346], ["O", 0.6665, 0.9881, 0.7013], ["O", 0.9949, 0.0288, 0.7589], ["O", 0.9887, 0.5125, 0.6407]]}, "definitions": "The barrier for holes is the channel's valence edge less the insulator's, and that for electrons is the insulator's conduction edge less the channel's. By our own rule, the glass's valence edge passes over one filled level for every 20 anions, which in oxides usually puts it 0.2 to 0.7 eV under the highest, and with nitrogen can put it further. Its conduction edge passes over up to as many empty levels that are spread over fewer than ten atoms.", "run_times": ["r²SCAN and HSE06 on the channel's crystal (8 atoms): 8 s on 16 vCPUs (Intel Xeon).", "melt, quench and vibrations of the glass with PET-MAD, 6 runs (106 atoms): 2,211 to 2,326 s each on 4 vCPUs (AMD EPYC).", "r²SCAN relaxation of the glass in the DFT code, 6 runs (106 atoms): 157 to 809 s each on 16 vCPUs (AMD EPYC, Intel Xeon).", "levels of the glass in the DFT code, once with HSE06 and twice with dielectric-dependent PBE0, 6 runs (106 atoms): 526 to 819 s each on 16 vCPUs (AMD EPYC, Intel Xeon).", "melt and quench of the insulator on the channel with PET-MAD, 10 runs (286 atoms): 603 to 2,320 s each on 16 vCPUs (AMD EPYC, Intel Xeon).", "r²SCAN relaxation of the stack in the DFT code, 10 runs (382 atoms): 383 to 850 s each on 16 vCPUs (AMD EPYC, Intel Xeon)."]}